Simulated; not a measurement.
{"formula": "CaLaGa3OS6", "space_group": "P2_1", "property": "Pockels effect", "method": {"name": "r²SCAN perturbation theory for χ⁽²⁾, the Raman tensors, the Born charges and the vibrations at Γ, in a clamped cell at 0 K and at low optical frequency", "program": "The DFT code, with our own scripts for combining those by Veithen, Gonze and Ghosez's formula", "known_error": "In our tests on ten bulk crystals with gaps over 1.5 eV in r²SCAN, a main entry was typically 16% from the measured one and 0.6 to 1.3 times it, but three or four times off against films of AlN and GaN, and other entries were rougher."}, "notes": ["r is in Voigt's notation, with x, y and z along a, b and c. Symmetry gives the entries that aren't listed, and all change sign in the inverted crystal.", "Each largest value is over all polarisations of the light and directions of the field. The field's sense, which isn't given, is the one that makes r positive, and its parts' signs follow that.", "A field E changes the refractive index n by −n³rE/2.", "The electrons' and the ions' parts are given for the six largest entries only.", "The remaining notes are on the crystal's structure and ground state.", "The gap in r²SCAN is typically 20 to 30% too narrow, by our tests."], "values": {"largest_r_pm_per_V": 1.68, "largest_n3r_pm_per_V": 19.1, "largest_n3r_over_the_permittivity_along_the_field_pm_per_V": 1.76, "of_the_largest_r": {"light_polarised": "at θ = 46° from z and φ = 44° from x", "field": "at θ = 67° from z and φ = 56° from x", "electrons_part_pm_per_V": 0.9, "ions_part_pm_per_V": 0.78, "clamped_permittivity_along_the_field": 10.9, "vibrations_that_give_most": [{"frequency_cm-1": 177, "part_pm_per_V": 0.28, "kinetic_energy": "59% on S and 25% on Ca"}, {"frequency_cm-1": 360, "part_pm_per_V": -0.23, "kinetic_energy": "77% on S and 17% on Ga"}]}, "r_pm_per_V": {"r41": -1.12, "r63": -0.96, "r52": -0.96, "r32": -0.84, "r22": -0.39, "r12": -0.36, "r43": -0.23, "r61": -0.16}, "electrons_parts_pm_per_V": {"r41": -0.74, "r63": -0.69, "r52": -0.69, "r32": -0.16, "r22": 0.04, "r12": -0.05}, "ions_parts_pm_per_V": {"r41": -0.38, "r63": -0.27, "r52": -0.27, "r32": -0.69, "r22": -0.43, "r12": -0.3}, "refractive_indices_for_light_polarised": {"along c": 2.225, "along b": 2.227, "along a": 2.303}}, "structure": {"cell": {"a": 6.058, "b": 9.33, "c": 9.325, "beta": 90.11}, "sites": [["Ca", "2a", 0.0118, 0, 0.4059], ["La", "2a", 0.013, 0.3044, 0.1005], ["Ga", "2a", 0.4295, 0.0275, 0.1234], ["Ga", "2a", 0.4307, 0.2808, 0.3765], ["Ga", "2a", 0.5003, 0.1554, 0.7441], ["O", "2a", 0.2842, 0.1606, 0.2422], ["S", "2a", 0.2065, 0.7867, 0.6165], ["S", "2a", 0.2071, 0.5174, 0.8854], ["S", "2a", 0.2493, 0.2193, 0.5791], ["S", "2a", 0.2504, 0.488, 0.3196], ["S", "2a", 0.2541, 0.0852, 0.9141], ["S", "2a", 0.2521, 0.8232, 0.1857]], "relaxed_in": "r²SCAN", "starting_structure": "a calculated one from the Materials Project"}, "ground_state": {"method": "r²SCAN", "program": "dft", "energy_above_hull_meV_per_atom": 0, "magnetic_order": "none"}, "notes_on_the_results": {"notes": ["The electrons' response keeps r²SCAN's own gap, which is about 3.1 eV on its k-mesh, though a mesh can miss the band edges. The cell is clamped, as above its acoustic resonances, so the part that a piezoelectric strain adds is left out.", "The product n³r is largest for about the same light and field as r.", "The ratio of n³r to the clamped permittivity along the field is largest for about the same light and field as r."]}, "run_times": {"this_property": ["r²SCAN DFPT Raman tensors and χ⁽²⁾ with their ground state (24 atoms, 12 k-points, further k-points of its own for the field's response): 7.3 min on 16 vCPUs (Intel Xeon).", "r²SCAN DFPT Γ-point phonons, permittivity and Born charges with their ground state (24 atoms, 16 k-points, further k-points of its own for the field's response): 2.4 min on 16 vCPUs (Intel Xeon).", "Together these used 2.6 vCPU-hours."]}}